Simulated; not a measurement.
{"formula": "Mg3Al14O24", "space_group": "Cm", "property": "point defect", "of": {"defect": "Li on Mg's site", "site": ["Mg", "2a", 0, 0, 0]}, "method": {"name": "r²SCAN supercell at one k-point, searched from several starting structures in PBEsol, corrected for its size, and set against HSE06's band edges", "program": "VASP 6.6.1, with our DFT code for the band edges and the permittivity, and pydefect 0.10.1 for the correction", "known_error": "Twenty-four acceptors' levels were 0.26 eV from measured ones on average, and mostly too deep; formation energies were 0.5 eV off for Schottky and Frenkel pairs, nearly all in halides, and a like calculation of neutral oxygen vacancies was 0.8 eV off."}, "notes": ["The remaining notes are on the crystal's structure and ground state.", "The gap in r²SCAN is typically 20 to 30% too narrow, by our tests."], "caution": "Some of these results are doubtful; see the notes after them.", "structure": {"cell": {"a": 18.573, "b": 5.679, "c": 8.019, "beta": 114.62}, "sites": [["Mg", "2a", 0, 0, 0], ["Mg", "2a", 0.1724, 0, 0.4174], ["Mg", "2a", 0.5067, 0, 0.755], ["Al", "2a", 0.0913, 0, 0.7106], ["Al", "2a", 0.3333, 0, 0.3383], ["Al", "2a", 0.4166, 0, 0.0467], ["Al", "2a", 0.588, 0, 0.2076], ["Al", "2a", 0.668, 0, 0.672], ["Al", "2a", 0.752, 0, 0.3736], ["Al", "2a", 0.8396, 0, 0.0851], ["Al", "2a", 0.9195, 0, 0.5448], ["Al", "4b", 0.004, 0.2481, 0.3804], ["Al", "4b", 0.1732, 0.2453, 0.0374], ["Al", "4b", 0.3337, 0.242, 0.7231], ["O", "2a", 0.0773, 0, 0.462], ["O", "2a", 0.0963, 0, 0.953], ["O", "2a", 0.2467, 0, 0.1356], ["O", "2a", 0.2669, 0, 0.6333], ["O", "2a", 0.4134, 0, 0.8079], ["O", "2a", 0.4235, 0, 0.2989], ["O", "2a", 0.5816, 0, 0.4526], ["O", "2a", 0.5979, 0, 0.9872], ["O", "2a", 0.7517, 0, 0.1263], ["O", "2a", 0.7557, 0, 0.6238], ["O", "2a", 0.9064, 0, 0.7604], ["O", "2a", 0.9242, 0, 0.3048], ["O", "4b", 0.0005, 0.2216, 0.608], ["O", "4b", 0.0052, 0.2798, 0.151], ["O", "4b", 0.1614, 0.2519, 0.7937], ["O", "4b", 0.1711, 0.2807, 0.279], ["O", "4b", 0.3358, 0.2706, 0.4615], ["O", "4b", 0.3471, 0.2528, 0.9654]], "relaxed_in": "r²SCAN", "starting_structure": "a calculated one from the Materials Project"}, "values": {"host_band_gap_eV": 6.43, "stable_charges": [-1], "further_charges_may_be_stable": true, "transition_levels": [], "formation_energy_with_fermi_level_at_valence_band_top_eV": {"-1": 2.93}, "formation_energy_with_fermi_level_in_mid_gap_eV": -0.29, "growth_for_these_energies": {"favours_the_defect": "most", "chemical_potentials_from_elements_at_0_K_eV": {"Li": -3.38, "Mg": -5.14}, "in_equilibrium_with": ["the phases into which the crystal would decompose, in its place", "O₂ gas at 1000 K and 1 bar", "solid Al₂O₃ from the Materials Project", "solid MgAl₂O₄ from the Materials Project", "solid LiAl₅O₈ from the Materials Project"]}}, "ground_state": {"method": "r²SCAN", "program": "our DFT code", "energy_above_hull_meV_per_atom": 21, "magnetic_order": "none"}, "notes_on_the_results": {"notes": ["Charges from +1 to −1 were calculated, in a supercell of 82 atoms whose images lie 9.7 Å apart. There, at one mean-value k-point, away from Γ, VASP relaxed ten defect structures with PBEsol, and then, with r²SCAN, the best at each charge that the defect held. A relaxation stops, often at its first step in the second functional, once it is predicted to gain under 4 meV more in the first or 8 meV in the second, and that gain is counted. One that runs out of steps may have up to 50 meV left. The size correction (after Kumagai and Oba) uses a static permittivity of 8.1 to 8.6 by axis. Of three sites it is on the one that is lowest at a charge of −1, by 0.09 and 0.28 eV in PBEsol. Its other charges were started only there, and on another site its levels may differ.", "Aligned by the mean electrostatic potential, HSE06's valence-band top lies 0.92 eV below r²SCAN's, and its conduction-band bottom 0.12 eV above r²SCAN's, whose gap is 5.40 eV with the supercell's settings. Unless it is said below, a deep level stays put while those edges move, so its depth changes by that edge's shift.", "It isn't known whether the defect can turn positive.", "At a charge of −1, it has 4 O at 1.98 to 2.02 Å, where Mg had 4 O at 1.98 Å. At a charge of 0 the defect has the localised hole. 76% of its orbital is on one O. The O's 3 bonds to Al, of 1.82 to 1.89 Å, lengthen by 0.06 Å, and its bond to Li, of 2.02 Å, lengthens by 0.46 Å.", "These energies put the crystal 21 meV per atom above its competing phases of other formulas, which is within the functional's error, so it is taken as level with them, which narrows the chemical potentials' range or fixes them.", "The following capture's numbers are only for information, and aren't settled, since the energy of one of its two charges isn't. At a charge of 0 the defect can capture an electron from the conduction-band bottom, which frees 5.55 eV. The atoms then move, by 1.7 amu^½ Å in mass-weighted distance, and give 1.53 eV to phonons, so the emission peaks at 4.02 eV. Of that relaxation, 0.46 eV is the correction for the cell's size, mostly for the ions' polarisation beyond it. The motion and its forces are only those within the cell. By the forces that set off that motion, the phonons' mean energy is 76 meV, and so the Huang–Rhys factor is 20. That makes the band 0.80 eV wide at half its height in the cold, and 0.85 eV at 300 K. The two states' parabolas cross 2.6 eV up, which is the classical barrier to capture without light. Any error in HSE06's gap passes into these energies.", "A hole traps itself beside it by 0.88 eV, and in the perfect crystal by 1.22 eV, so the defect hardly binds it, and the energy and levels at a charge of 0 aren't counted.", "These numbers aren't settled, and are only for information. With the Fermi level at the valence-band top, the formation energy came out at 2.05 eV at a charge of 0. A localised carrier's energy is from an orbital of the distorted cell without it, and moves with its band edge from r²SCAN to HSE06. Counted from the valence-band top, the runs put the level (0/−1) at 0.88 eV.", "O₂ is taken as no richer than at 1000 K and 1 bar, and all else is at 0 K. With the Fermi level less than 3.50 eV below the conduction-band bottom its energy is below zero, so it would form until it had pushed the Fermi level back.", "Only the nearest neighbours are listed, so longer bonds may be left out. HSE06 often makes so wide a gap too narrow, by a few tenths of an eV or, in the widest, by over 2 eV, so levels may lie further from one edge or both than is given, and one just inside the true gap may be missed. The edges' error also passes into the formation energies of charged states, and of those with a shallow or localised carrier."]}, "run_times": {"this_property": ["Our DFT code, r²SCAN single point (41 atoms, 24 k-points): 41 s on 4 vCPUs (Intel Xeon).", "Our DFT code, HSE06 single point (41 atoms, 16 k-points): 83 s on 16 vCPUs (AMD EPYC).", "Our DFT code, r²SCAN single point with band energies (41 atoms, 48 k-points, bands at 4 k-points): 14 s on 16 vCPUs (AMD EPYC).", "Our DFT code, r²SCAN DFPT Γ-point phonons, permittivity and Born charges with their ground state (41 atoms, 24 k-points, further k-points of its own for the field's response): 1.9 min on 16 vCPUs (AMD EPYC).", "pydefect, finite-size charge corrections, 12 runs: 2 to 3 s each on 4 vCPUs (AMD EPYC), summing to 26 s.", "Its runs, timed or not, include those on the perfect crystal, and any on an element, but not those behind its hull of competing phases."]}}